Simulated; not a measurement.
{"title": "A matched pair for the selective deposition of Mo: MoOCl₄, with SiMe₃(NMe₂) as the inhibitor, on TiN(100) and on SiO₂", "precursor": "MoOCl₄ [tetrachlorooxomolybdenum]", "inhibitor": "SiMe₃(NMe₂) [(dimethylamino)trimethylsilane]", "co-reactant": "H₂ [hydrogen]", "series": ["Selective deposition: each precursor, after SiMe₃(NMe₂) [(dimethylamino)trimethylsilane], on two surfaces. The first is bare TiN(100), and the second is amorphous SiO₂ with 4.1 OH per nm²", "Selective deposition: MoOCl₄ [tetrachlorooxomolybdenum], after each inhibitor, on two surfaces. The first is bare TiN(100), and the second is amorphous SiO₂ with 4.1 OH per nm²"], "method": "Plane-wave PAW DFT, on periodic slabs. Learned potentials quenched any glass and proposed the poses and paths, and r²SCAN+rVV10 refined the lowest, so it gives the structures, bond lengths and charges. The other functionals' energies are single points on those structures, with hybrids only where the slab has a gap. A lower pose or path may exist, and only a few sorts of first reaction were searched. On a layer those were up to three sorts at what is left of the surface, and one attack on the inhibitor.", "known_errors": "Such calculations failed our test of whether they predict a measured selectivity. A kinetic rule, which we fixed beforehand, turned their energies into a call of growth on one surface, on the other, or with no selectivity. It was right for 22 of 50 published cases (44%), where always saying “no selectivity” is right for 25. Of the 25 selective cases it got 6 and had 3 backwards, and it called 9 of the other 25 selective. Where all the functionals agreed it was right for 19 of 38. On 24 further cases it got 11, as does that same guess. This tests the slabs, the energies and that rule together, and says nothing of any one energy's accuracy. The simpler comparisons of rates that are given here weren't tested themselves, and neither they nor the methods' agreement should be read as a forecast of whether or where a film grows. Each surface is one small, ideal patch, which is taken to stay as it is. A rate is that of the most reactive site that was found, however scarce, so a face with few such sites can seem as reactive as one with many. Steps, grain boundaries, dirt, later reactions, the precursor's decomposition in the gas and the growth of nuclei are left out, so a ratio of first steps' rates isn't a film's selectivity. This method's transition states missed our check against measurements: r²SCAN+rVV10 put 18 of 19, mostly of small molecules on silicon and metals, lower against the gas than experiments do, and was off by 0.38 eV on average (76% of their mean size, or 3.7 decades in a rate at 250 °C), and rev-vdW-DF2 by 0.30 eV (59%). A second check judged r²SCAN+rVV10's mean errors by pass marks that we fixed beforehand. Its measurements are mostly of small molecules, and its desorptions mostly of weakly bound ones, near 200 K. The 55 free-energy barriers to desorption from metals were 22% off, mostly too high, which passes, but is no better than guessing one value for all (rev-vdW-DF2 was 30% off, mostly too low, and misses). Without Au and Ag r²SCAN+rVV10's error is 32%, which would miss. The 31 on bare oxides and graphite were 18% off, which passes (rev-vdW-DF2 was 29% off, and misses). The 20 prefactors of desorption were 1.5 decades off, mostly too high, which only just passes, but is no better than guessing one value for all. The 16 free-energy barriers to a first reaction on metals were 26% off, mostly too low, which misses (rev-vdW-DF2 was 26% off, mostly too low, and misses). The 14 free-energy barriers to a layer's decomposition on metals were 51% off, mostly too high, which misses, and is no better than guessing one value for all (rev-vdW-DF2 was 50% off, and misses). The worst was four times too high, in a perfect layer that left its fragments no free site, and 3 more layers gave no value. The 10 chances that a precursor reacts at a collision were 4.2 decades off, too high in 8, which misses, and is no better than guessing one value for all (rev-vdW-DF2 was 4.0 decades off, too high in 8, and misses). About half of those references are our estimates from the dose that saturates a face, whereas the calculation is for its best site. The 12 chances that H₂ or CH₄ reacts at a collision with a metal were 1.6 decades off, too high in 12, which passes (rev-vdW-DF2 was 1.0 decades off, too high in 10, and passes). The 43 full layers' densities were 27% off, which misses. On metals the outcome was right for 42 of 43 molecules that react on heating, and 18 of 27 that leave whole, which misses. Another 5 of its slowest cases hadn't ended. No rate was checked for a precursor of Mo, Ru or Hf, on a native oxide, or for any precursor on a layer. The SiO₂ slab isn't in its lowest form. The values here count from the slab as it was prepared, unless they say otherwise.", "definitions": "Energies are electronic ones, in eV, with no zero-point term. A binding energy, a top and a reaction energy count from the surface and the molecule apart, and are negative where they lie lower. A reaction's top is its highest saddle, or what stands in for one, and its products may lie higher still. Its barrier is that top above the whole molecule's bound state, as it's given. No barrier was searched between that state and the gas or a path's start, so the desorption barrier is taken as the binding's size. A reaction's values are those of the site where its path was followed, and its product may lie lower at another. A table of the fastest reaction's rates takes each method's own fastest at each temperature. But on a layer each reaction's way in from the gas was followed too, and gives the top where it's the harder step. A layer's loss counts from the intact layer, with any co-reactant apart. It's that of one of the better-held molecules, so a weaker one may go sooner, and the last ones later. A method that has no value for it is given r²SCAN+rVV10's in the fates. Those and the uptakes are a freshly dosed layer's, before any co-reactant. A star marks what is bound to the surface, and ·H a molecule or ligand that has taken up a hydrogen.", "rates": {"about": "Rates are by transition-state theory, from each named method's energies on r²SCAN+rVV10's structures, with a value for each temperature. The spread is the range of the methods' logarithms. rev-vdW-DF2 and optB88-vdW are close kin, so their agreement shows little. Gases are ideal, with their translation, rigid rotation, symmetry number and spin. Calculated vibrations are r²SCAN+rVV10's harmonic ones, of the whole molecule and of the surface's light atoms that it engages. A small imaginary one counts as real, and any under 50 cm⁻¹ is raised to that. Vibrations from the clean face are r²SCAN+rVV10's harmonic ones for the same sort of state without the inhibitor, so they leave out any entropy that crowding takes. Estimated vibrations come from a rule of ours, which turns a gas's rigid motions into soft vibrations and is fitted to calculated ones, so their prefactors are only typical ones. On 919 calculated states, most of them outside that fit, it misses the free energy's thermal part by 12% on average (about 13-fold in a rate at 280 °C), and by far more with bulky ligands, so it's shifted to match a like calculated state where there is one. Every site is taken to cover 0.2 nm², to match the calculated one, to ignore its neighbours and to trap each molecule that strikes it while it's empty. Desorption follows from that by detailed balance. “At once” marks a constant over kT/h, about 10¹³ s⁻¹, where this theory fails and no spread is given. A reaction's rate is how fast an unreacted site is converted for good, if that were its only reaction. A product can fall back until its by-product leaves, or until a further step uses it up, which is assumed to take a second. Only the time that a site spends unreacted is counted, so a rate can exceed that step's. A layer's group that leaves as a molecule counts as lost only once it's in the gas. An H atom that splits off an arriving molecule on a metal is assumed not to return. The rate includes the wait for a molecule, so it can't exceed the collisions, and methods that all reach that limit may still differ on the barrier. Tunnelling, other conformers and a weakly bound molecule's free gliding are left out, so the spread isn't the whole error. These are single steps on an ideal face, and not rates of growth.", "celsius": [250, 400, 550], "pressures_Pa": {"precursor": 10, "inhibitor": 100, "co-reactant": 100}}, "surfaces": {"TiN(100)": {"is": "bare TiN(100)", "work_function_eV": {"r²SCAN+rVV10": 2.79}}, "SiO₂": {"is": "amorphous SiO₂ with 4.1 OH per nm²", "note": "This is one patch of 1.5 nm² of one glass, whose sites differ from each other and from other patches'. It has strained small rings, and hollows about 5 Å deep.", "slab's_band_edges_from_the_vacuum_eV": {"r²SCAN+rVV10": {"highest_filled": -8.15, "lowest_empty": -1.93}, "HSE06-D3(BJ)": {"highest_filled": -9.09, "lowest_empty": -1.75}}}}, "precursor_on_the_clean_surfaces": {"TiN(100)": {"cell": "1.16 nm², 104 atoms before the gas, 3×3 k-points and 540 eV", "doubts": ["Some of these results are doubtful; see the notes after them."], "whole_molecule": {"held_by": "1 bond between its O and the face's Ti, 3 bonds between its Cl and the face's Ti and 1 bond between its Mo and the face's N", "shortest_distances_Å": {"its O to the face's Ti": 1.75, "its Cl to the face's Ti": 2.41, "its Mo to the face's N": 2.2}, "its_most_stretched_bond": "Mo–O, by 22%", "bader_charge_of_the_bound_molecule_e": -1.71, "binding_energy_eV": {"r²SCAN+rVV10": -6.12, "rev-vdW-DF2": -5.04, "optB88-vdW": -5.32, "spread": "1.08 eV (18%)"}, "vibrations": "calculated", "desorption": {"log10_prefactor_per_second_at_400_C": 18.3, "log10_rate_constant_per_second": {"r²SCAN+rVV10": [-39.4, -26.5, -18.4], "rev-vdW-DF2": [-29.1, -18.5, -11.8], "optB88-vdW": [-31.7, -20.5, -13.5], "spread": [10.3, 8.0, 6.6]}}}, "fastest_reaction_by_r²SCAN+rVV10_at_400_C": {"equation": "MoOCl₄ → MoOCl₃* + Cl*", "doubts": ["Some of these results are doubtful; see the notes after them."], "sort": "scission of its Mo–Cl bond", "lengths_at_its_top_Å": {"Mo–Cl, parting": 3.35}, "bader_charge_of_the_gas's_atoms_at_its_end_e": -2.06, "barrier_eV": {"r²SCAN+rVV10": 0.66, "rev-vdW-DF2": 0.57, "optB88-vdW": 0.55, "spread": "0.11 eV (17%)"}, "top_eV": {"r²SCAN+rVV10": -5.46, "rev-vdW-DF2": -4.47, "optB88-vdW": -4.76, "spread": "0.99 eV (18%)"}, "reaction_energy_eV": {"r²SCAN+rVV10": -6.42, "rev-vdW-DF2": -5.38, "optB88-vdW": -5.67, "spread": "1.04 eV (16%)"}, "vibrations": "calculated", "log10_prefactor_per_second_at_400_C": 12.6, "notes_on_the_results": {"doubts": ["By r²SCAN+rVV10 at 400 °C its product mostly falls back, so its rate rests on the assumed further step, and would be higher if that is quicker."]}}, "log10_rate_of_the_fastest_reaction_per_site_per_second": {"r²SCAN+rVV10": [2.8, 2.1, 1.7], "rev-vdW-DF2": [3.1, 2.4, 2.0], "optB88-vdW": [3.2, 2.5, 2.1], "spread": [0.4, 0.4, 0.4]}, "notes_on_the_results": {"doubts": ["The bound molecule has a bond far longer than in the gas (Mo–O, by 22%), so it's only loosely called whole."]}}, "SiO₂": {"cell": "1.45 nm², 101 atoms before the gas, 1×1 k-points and 540 eV", "whole_molecule": {"held_by": "1 bond between its Mo and the face's O and 1 hydrogen bond between its Cl and the face's H", "shortest_distances_Å": {"its Mo to the face's O": 2.42, "its Cl to the face's H": 2.36}, "its_most_stretched_bond": "Mo–Cl, by 4%", "bader_charge_of_the_bound_molecule_e": -0.02, "binding_energy_eV": {"r²SCAN+rVV10": -0.96, "rev-vdW-DF2": -0.78, "optB88-vdW": -0.95, "HSE06-D3(BJ)": -0.97, "ωB97M-V": -0.99, "spread": "0.21 eV (22%)"}, "vibrations": "calculated", "desorption": {"log10_prefactor_per_second_at_400_C": 17.2, "log10_rate_constant_per_second": {"r²SCAN+rVV10": [9.2, 11.0, 12.1], "rev-vdW-DF2": [10.9, 12.3, 13.2], "optB88-vdW": [9.3, 11.0, 12.1], "HSE06-D3(BJ)": [9.0, 10.9, 12.0], "ωB97M-V": [8.9, 10.7, 11.9], "spread": [2.0, 1.6, 1.3]}}}, "fastest_reaction_by_r²SCAN+rVV10_at_400_C": {"equation": "O–H* + MoOCl₄ → O–MoOCl₃* + HCl", "doubts": ["Some of these results are doubtful; see the notes after them."], "sort": "exchange of its Cl with the face's O–H", "lengths_at_its_top_Å": {"O–Mo, forming": 3.18}, "barrier_eV": {"r²SCAN+rVV10": 0.66, "rev-vdW-DF2": 0.58, "optB88-vdW": 0.61, "HSE06-D3(BJ)": 0.63, "ωB97M-V": 0.68, "spread": "0.10 eV (15%)"}, "top_eV": {"r²SCAN+rVV10": -0.3, "rev-vdW-DF2": -0.2, "optB88-vdW": -0.33, "HSE06-D3(BJ)": -0.34, "ωB97M-V": -0.31, "spread": "0.14 eV (47%)"}, "reaction_energy_with_the_by_product_in_the_gas_eV": {"r²SCAN+rVV10": 0.03, "rev-vdW-DF2": 0.08, "optB88-vdW": -0.03, "HSE06-D3(BJ)": -0.04, "ωB97M-V": -0.06, "spread": "0.14 eV"}, "the_same_with_the_product_settled_to_a_lower_form_which_the_rates_do_not_use_eV": {"r²SCAN+rVV10": -0.5, "rev-vdW-DF2": -0.35, "optB88-vdW": -0.5, "HSE06-D3(BJ)": -0.54, "ωB97M-V": -0.63, "spread": "0.28 eV (56%)"}, "desorption_barrier_of_the_by_product_eV": {"r²SCAN+rVV10": 0.5, "rev-vdW-DF2": 0.4, "optB88-vdW": 0.44, "HSE06-D3(BJ)": 0.42, "ωB97M-V": 0.36, "spread": "0.14 eV (28%)"}, "vibrations": "calculated", "log10_prefactor_per_second_at_400_C": 13.0, "notes_on_the_results": {"doubts": ["Its top is that of an earlier step, on the one way that DFT traced back from its path's start, and another way might be lower."]}}, "log10_rate_of_the_fastest_reaction_per_site_per_second": {"r²SCAN+rVV10": [1.4, 1.0, 0.8], "rev-vdW-DF2": [0.5, 0.3, 0.2], "optB88-vdW": [1.8, 1.3, 1.0], "HSE06-D3(BJ)": [1.9, 1.4, 1.1], "ωB97M-V": [1.6, 1.1, 0.9], "spread": [1.4, 1.1, 0.9]}, "other_reactions": [{"equation": "O–H* + MoOCl₄ → O–MoCl₄(OH)*", "doubts": ["Some of these results are doubtful; see the notes after them."], "r²SCAN+rVV10": {"reaction_energy_eV": -0.13}, "notes_on_the_results": {"doubts": ["At 400 °C its product mostly falls back.", "Its product is only a shoulder just past the saddle, and no settled form of it was found."]}}]}}, "inhibitor_on_the_clean_surfaces": {"TiN(100)": {"cell": "1.16 nm², 104 atoms before the gas, 3×3 k-points and 510 eV", "whole_molecule": {"held_by": "1 bond between its N and the face's Ti", "shortest_distances_Å": {"its N to the face's Ti": 2.53}, "its_most_stretched_bond": "Si–N, by 3%", "bader_charge_of_the_bound_molecule_e": -0.07, "binding_energy_eV": {"r²SCAN+rVV10": -1.21, "rev-vdW-DF2": -0.98, "optB88-vdW": -1.16, "spread": "0.23 eV (19%)"}, "vibrations": "calculated", "desorption": {"log10_prefactor_per_second_at_400_C": 19.1, "log10_rate_constant_per_second": {"r²SCAN+rVV10": [8.7, 11.0, 12.5], "rev-vdW-DF2": [10.9, 12.7, "at once"], "optB88-vdW": [9.2, 11.4, 12.8], "spread": [2.2, 1.7, null]}}}, "fastest_reaction_by_r²SCAN+rVV10_at_400_C": {"equation": "SiMe₃(NMe₂) → C₅H₁₄NSi* + H*, by C–H scission, on the face's metal atoms", "doubts": ["Some of these results are doubtful; see the notes after them."], "sort": "scission of one of its C–H bonds on the face's metal atoms", "lengths_at_its_top_Å": {"C–H, parting": 1.67}, "bader_charge_of_the_gas's_atoms_at_its_end_e": -1.1, "barrier_eV": {"r²SCAN+rVV10": 1.55, "rev-vdW-DF2": 1.55, "optB88-vdW": 1.56, "spread": "0.01 eV (1%)"}, "top_eV": {"r²SCAN+rVV10": 0.33, "rev-vdW-DF2": 0.57, "optB88-vdW": 0.41, "spread": "0.24 eV (73%)"}, "vibrations": "calculated", "log10_prefactor_per_second_at_400_C": 12.4, "notes_on_the_results": {"doubts": ["By r²SCAN+rVV10 at 400 °C its H could return within a second, so its rate holds only if that H is carried off."]}}, "log10_rate_of_the_fastest_reaction_per_site_per_second": {"r²SCAN+rVV10": [-4.5, -3.9, -3.4], "rev-vdW-DF2": [-6.7, -5.6, -4.9], "optB88-vdW": [-5.1, -4.4, -3.9], "spread": [2.2, 1.7, 1.5]}, "other_reactions": [{"equation": "SiMe₃(NMe₂) → C₅H₁₄NSi* + H*, by C–H scission, with the H going to the face's N", "notes_on_the_results": {"doubts": ["At 400 °C its product mostly falls back."]}}, {"equation": "SiMe₃(NMe₂) → SiMe₃* + NMe₂*", "r²SCAN+rVV10": {"top_eV": 0.04}, "notes_on_the_results": {"doubts": ["At 400 °C its product mostly falls back."]}}]}, "SiO₂": {"cell": "1.45 nm², 101 atoms before the gas, 1×1 k-points and 540 eV", "whole_molecule": {"held_by": "1 hydrogen bond between its N and the face's H", "shortest_distances_Å": {"its N to the face's H": 1.61}, "its_most_stretched_bond": "Si–N, by 3%", "bader_charge_of_the_bound_molecule_e": 0.12, "binding_energy_eV": {"r²SCAN+rVV10": -1.08, "rev-vdW-DF2": -1.06, "optB88-vdW": -1.3, "HSE06-D3(BJ)": -1.18, "ωB97M-V": -1.06, "spread": "0.24 eV (22%)"}, "vibrations": "calculated", "desorption": {"log10_prefactor_per_second_at_400_C": 18.2, "log10_rate_constant_per_second": {"r²SCAN+rVV10": [8.8, 10.9, 12.2], "rev-vdW-DF2": [9.0, 11.1, 12.4], "optB88-vdW": [6.7, 9.3, 10.9], "HSE06-D3(BJ)": [7.9, 10.2, 11.7], "ωB97M-V": [9.1, 11.1, 12.4], "spread": [2.4, 1.8, 1.5]}}}, "fastest_reaction_by_r²SCAN+rVV10_at_400_C": {"equation": "O–H* + SiMe₃(NMe₂) → O–SiMe₃* + HNMe₂", "doubts": ["Some of these results are doubtful; see the notes after them."], "sort": "exchange of its NMe₂ with the face's O–H", "lengths_at_its_top_Å": {"O–H, parting": 2.16, "H–N, forming": 1.02, "Si–O, forming": 1.93}, "barrier_eV": {"r²SCAN+rVV10": 0.45, "rev-vdW-DF2": 0.48, "optB88-vdW": 0.43, "HSE06-D3(BJ)": 0.54, "ωB97M-V": 0.38, "spread": "0.16 eV (36%)"}, "top_eV": {"r²SCAN+rVV10": -0.64, "rev-vdW-DF2": -0.59, "optB88-vdW": -0.87, "HSE06-D3(BJ)": -0.64, "ωB97M-V": -0.68, "spread": "0.28 eV (44%)"}, "reaction_energy_with_the_by_product_in_the_gas_eV": {"r²SCAN+rVV10": -0.99, "rev-vdW-DF2": -0.92, "optB88-vdW": -1.02, "HSE06-D3(BJ)": -1.01, "ωB97M-V": -1.0, "spread": "0.10 eV (10%)"}, "desorption_barrier_of_the_by_product_eV": {"r²SCAN+rVV10": 0.51, "rev-vdW-DF2": 0.47, "optB88-vdW": 0.66, "HSE06-D3(BJ)": 0.54, "ωB97M-V": 0.54, "spread": "0.19 eV (37%)"}, "vibrations": "calculated", "log10_prefactor_per_second_at_400_C": 12.1, "notes_on_the_results": {"doubts": ["An approximate top stands in for its transition state, so its rate is rough.", "Its top is a saddle that a separate search of ours found, and wasn't converged again here."]}}, "log10_rate_of_the_fastest_reaction_per_site_per_second": {"r²SCAN+rVV10": [3.3, 2.4, 1.7], "rev-vdW-DF2": [2.8, 2.0, 1.4], "optB88-vdW": [5.1, 4.1, 3.2], "HSE06-D3(BJ)": [3.3, 2.3, 1.7], "ωB97M-V": [3.7, 2.6, 2.0], "spread": [2.3, 2.1, 1.8]}}}, "inhibitor_layers": {"TiN(100)": {"form": "a layer of SiC₅H₁₄N from SiMe₃(NMe₂), held by C–Ti and N–Ti bonds (SiMe₃(NMe₂) → SiC₅H₁₄N* + ½ H₂)", "doubts": ["Some of these results are doubtful; see the notes after them."], "molecules_in_the_cell": 4, "molecules_per_nm2": 2.2, "height_Å": 5.5, "bonds_to_the_face": {"C–Ti": {"for_each_molecule": 1.0, "mean_Å": 2.22}, "N–Ti": {"for_each_molecule": 1.0, "mean_Å": 2.41}}, "share_of_the_face_hidden_from_above": 0.92, "widest_opening_from_above_Å": 1.5, "widest_opening_with_one_missing_Å": 5.3, "energy_of_adding_the_first_eV": {"r²SCAN+rVV10": -0.99, "rev-vdW-DF2": -0.67, "optB88-vdW": -0.88, "spread": "0.32 eV (32%)"}, "notes_on_the_results": {"doubts": ["By r²SCAN+rVV10 this form wouldn't be taken up in 100 s at 100 Pa and then stay for a second, between 100 and 300 °C, so the layer may not form.", "The program warned of the cell with 1 molecule (density in vacuum).", "The program warned of the cell with 2 molecules (density in vacuum).", "The program warned of the cell with 3 molecules (density in vacuum).", "The program warned of the cell with 4 molecules (density in vacuum).", "The program warned of the cell with 5 molecules (density in vacuum).", "The program warned of the layer with a hole (density in vacuum)."]}}, "SiO₂": {"form": "a layer of SiC₃H₉ from SiMe₃(NMe₂), held by Si–O bonds, in place of some of the face's H (SiMe₃(NMe₂) + H* → SiC₃H₉* + C₂H₇N)", "molecules_in_the_cell": 4, "molecules_per_nm2": 2.8, "height_Å": 3.1, "bonds_to_the_face": {"Si–O": {"for_each_molecule": 1.0, "mean_Å": 1.67}}, "share_of_the_face_hidden_from_above": 0.79, "widest_opening_from_above_Å": 3.2, "widest_opening_with_one_missing_Å": 5.1, "face's_protons_left_in_the_cell": {"O–H": 2}, "energy_of_adding_the_first_eV": {"r²SCAN+rVV10": -1.06, "rev-vdW-DF2": -0.97, "optB88-vdW": -1.11, "HSE06-D3(BJ)": -1.12, "ωB97M-V": -1.06, "spread": "0.15 eV (14%)"}, "loss_by_heat": {"equation": "C₃H₉OSi* + H* → C₃H₁₀OSi", "doubts": ["Some of these results are doubtful; see the notes after them."], "top_eV": {"r²SCAN+rVV10": 1.49, "rev-vdW-DF2": 1.39, "optB88-vdW": 1.46, "HSE06-D3(BJ)": 1.59, "ωB97M-V": 1.52, "spread": "0.20 eV (13%)"}, "reaction_energy_with_the_by_product_in_the_gas_eV": {"r²SCAN+rVV10": 2.16, "rev-vdW-DF2": 1.95, "optB88-vdW": 2.21, "HSE06-D3(BJ)": 2.31, "ωB97M-V": 2.17, "spread": "0.36 eV (17%)"}, "vibrations": "calculated and estimated", "log10_rate_per_molecule_per_second": {"r²SCAN+rVV10": [-1.4, 2.0, 4.1], "rev-vdW-DF2": [-0.4, 2.7, 4.7], "optB88-vdW": [-1.5, 2.2, 4.3], "HSE06-D3(BJ)": [-2.5, 1.3, 3.5], "ωB97M-V": [-1.7, 1.8, 3.9], "spread": [2.1, 1.4, 1.2]}, "notes_on_the_results": {"doubts": ["Its top has no imaginary vibration among the atoms that were moved, so it's very flat, or needs more of the face to move.", "A path with a saddle 0.28 eV lower was passed over, for its poorer product or its other stages.", "The step C₃H₉OSi* + H* → C₃H₁₀OSi uses up a cell's 2 remaining acidic H, so by itself it can take at most 2 of its 4 molecules, and only thins the layer.", "The layer is crowded, in that its weakest molecule gains 0.4 eV less than a lone one in r²SCAN+rVV10. Any one molecule's loss can relieve that, so a fast loss may only thin the layer."]}}, "loss_by_H₂": {"equation": "C₃H₉Si* + H₂ → C₃H₁₀Si + H*", "doubts": ["Some of these results are doubtful; see the notes after them."], "top_eV": {"r²SCAN+rVV10": 2.46, "rev-vdW-DF2": 2.38, "optB88-vdW": 2.44, "HSE06-D3(BJ)": 2.45, "ωB97M-V": 2.59, "spread": "0.21 eV (9%)"}, "reaction_energy_with_the_by_product_in_the_gas_eV": {"rev-vdW-DF2": 1.13, "optB88-vdW": 1.4, "HSE06-D3(BJ)": 1.21, "ωB97M-V": 1.29}, "vibrations": "calculated", "log10_rate_per_molecule_per_second": {"rev-vdW-DF2": [-19.4, -14.2, -10.9], "optB88-vdW": [-20.0, -14.7, -11.3], "HSE06-D3(BJ)": [-14.7, -11.3], "ωB97M-V": [-21.4, -15.8, -12.2]}, "notes_on_the_results": {"doubts": ["The layer is crowded, in that its weakest molecule gains 0.4 eV less than a lone one in r²SCAN+rVV10. Any one molecule's loss can relieve that, so a fast loss may only thin the layer."]}}}}, "precursor_on_a_full_layer": {"TiN(100)": "It wasn't calculated, since this layer isn't shown to stay at any of these temperatures, by any of the methods.", "SiO₂": {"note": "These take the layer as given, though r²SCAN+rVV10 doesn't show it to stay at 400 or 550 °C.", "cell": "1.45 nm², with 149 atoms in the slab and its layer, 1×1 k-points and a cutoff of 540 eV", "not_searched": ["The clean face's reaction O–H* + MoOCl₄ → O–MoCl₄(OH)* wasn't searched here."], "whole_molecule": {"held_by": "no bond or hydrogen bond, going by distances", "shortest_distances_Å": {"its Cl to an inhibitor's H": 2.85}, "height_of_its_Mo_above_the_undisturbed_layer's_highest_heavy_atom_Å": 1.4, "bader_charge_of_the_bound_molecule_e": -0.03, "binding_energy_eV": {"r²SCAN+rVV10": -0.5, "rev-vdW-DF2": -0.45, "optB88-vdW": -0.68, "HSE06-D3(BJ)": -0.63, "spread": "0.23 eV (46%)"}, "vibrations": "estimated", "desorption": {"log10_rate_constant_per_second": {"r²SCAN+rVV10": ["at once", "at once", "at once"], "rev-vdW-DF2": ["at once", "at once", "at once"], "optB88-vdW": [11.4, 12.6, "at once"], "HSE06-D3(BJ)": [11.8, 12.9, "at once"]}}}, "fastest_reaction_by_r²SCAN+rVV10_at_400_C": {"equation": "O–[C₃H₉Si]* + MoOCl₄ → O–MoCl₄(O[C₃H₉Si])*, where the inhibitor's group is in square brackets", "doubts": ["Some of these results are doubtful; see the notes after them."], "sort": "an attack across the Si–O bond that anchors the inhibitor", "lengths_at_its_top_Å": {"Si–O, parting": 2.29, "Si–O, forming": 1.94, "Mo–O, forming": 2.06}, "barrier_eV": {"r²SCAN+rVV10": 1.94, "rev-vdW-DF2": 2.03, "optB88-vdW": 1.96, "HSE06-D3(BJ)": 2.19, "spread": "0.25 eV (13%)"}, "top_eV": {"r²SCAN+rVV10": 1.44, "rev-vdW-DF2": 1.58, "optB88-vdW": 1.29, "HSE06-D3(BJ)": 1.55, "spread": "0.29 eV (20%)"}, "reaction_energy_eV": {"r²SCAN+rVV10": -0.03, "rev-vdW-DF2": 0.13, "optB88-vdW": -0.13, "HSE06-D3(BJ)": 0.08, "spread": "0.26 eV"}, "vibrations": "estimated", "log10_prefactor_per_second_at_400_C": 12.4, "notes_on_the_results": {"doubts": ["By r²SCAN+rVV10 at 400 °C its product mostly falls back, so its rate rests on the assumed further step, and would be higher if that is quicker."]}}, "log10_rate_of_the_fastest_reaction_per_site_per_second": {"r²SCAN+rVV10": [-15.3, -13.7, -11.7], "rev-vdW-DF2": [-16.7, -15.0, -12.8], "optB88-vdW": [-13.8, -13.0, -10.9], "HSE06-D3(BJ)": [-16.4, -14.6, -12.0], "spread": [2.9, 2.0, 1.9]}, "other_reactions": [{"equation": "O–H* + MoOCl₄ → O–MoOCl₃* + HCl", "r²SCAN+rVV10": {"reaction_energy_with_the_by_product_in_the_gas_eV": 0.84}}]}}, "precursor_on_a_layer_with_one_molecule_missing": {"TiN(100)": "It wasn't calculated, since this layer isn't shown to stay at any of these temperatures, by any of the methods.", "SiO₂": {"note": "These take the layer as given, though r²SCAN+rVV10 doesn't show it to stay at 400 or 550 °C.", "cell": "1.45 nm², with 137 atoms in the slab and its layer, 1×1 k-points and a cutoff of 540 eV", "not_searched": ["The clean face's reaction O–H* + MoOCl₄ → O–MoCl₄(OH)* wasn't searched here."], "whole_molecule": {"held_by": "no bond or hydrogen bond, going by distances", "shortest_distances_Å": {"its Cl to an inhibitor's H": 2.75}, "height_of_its_Mo_above_the_undisturbed_layer's_highest_heavy_atom_Å": 0.5, "bader_charge_of_the_bound_molecule_e": -0.01, "binding_energy_eV": {"r²SCAN+rVV10": -0.63, "rev-vdW-DF2": -0.54, "optB88-vdW": -0.81, "HSE06-D3(BJ)": -0.75, "spread": "0.27 eV (43%)"}, "vibrations": "estimated", "desorption": {"log10_prefactor_per_second_at_400_C": 16.6, "log10_rate_constant_per_second": {"r²SCAN+rVV10": [11.9, 13.0, "at once"], "rev-vdW-DF2": [12.8, "at once", "at once"], "optB88-vdW": [10.1, 11.6, 12.5], "HSE06-D3(BJ)": [10.7, 12.0, 12.8], "spread": [2.7, null, null]}}}, "fastest_reaction_by_r²SCAN+rVV10_at_400_C": {"equation": "O–H* + MoOCl₄ → O–MoOCl₃* + HCl", "sort": "exchange of its Cl with the face's O–H", "lengths_at_its_top_Å": {"O–H, parting": 1.22, "H–Cl, forming": 1.53, "Mo–O, forming": 2.03}, "barrier_eV": {"r²SCAN+rVV10": 0.94, "rev-vdW-DF2": 0.99, "optB88-vdW": 1.01, "HSE06-D3(BJ)": 1.05, "spread": "0.11 eV (12%)"}, "top_eV": {"r²SCAN+rVV10": 0.31, "rev-vdW-DF2": 0.45, "optB88-vdW": 0.2, "HSE06-D3(BJ)": 0.3, "spread": "0.25 eV (81%)"}, "reaction_energy_with_the_by_product_in_the_gas_eV": {"r²SCAN+rVV10": 0.17, "rev-vdW-DF2": 0.27, "optB88-vdW": 0.05, "HSE06-D3(BJ)": 0.07, "spread": "0.22 eV (129%)"}, "desorption_barrier_of_the_by_product_eV": {"r²SCAN+rVV10": 0.31, "rev-vdW-DF2": 0.22, "optB88-vdW": 0.31, "HSE06-D3(BJ)": 0.26, "spread": "0.09 eV (29%)"}, "vibrations": "calculated and from the clean face and estimated", "log10_prefactor_per_second_at_400_C": 12.4}, "log10_rate_of_the_fastest_reaction_per_site_per_second": {"r²SCAN+rVV10": [-3.1, -2.5, -2.1], "rev-vdW-DF2": [-4.5, -3.6, -3.0], "optB88-vdW": [-2.0, -1.7, -1.4], "HSE06-D3(BJ)": [-3.0, -2.4, -2.0], "spread": [2.5, 1.9, 1.6]}}}, "comparison": {"about": "These are calculated steps on ideal slabs, and no forecast of whether or where a film grows, even where the methods agree. A rule that we built on such steps called 22 of 50 published cases of selective deposition rightly (44%), where always saying “no selectivity” gets 25. What follows comes from the same states as the rates above. The precursor's uptake is how often an empty site gains it for at least a second. Where the bound molecule stays that long, every collision is assumed to count, less any that a calculated saddle before that state turns back. Otherwise it's the collisions times the chance of its likeliest reaction that leaves its central atom there. It has a range where a product can fall back or carry that atom off, or where the whole molecule, if it ignored its neighbours, would fill most sites but leaves within a second, as the further step that uses that state up takes a second or no time. Where r²SCAN+rVV10 has a by-product leave within that second, its calculated exit is the further step, and gives no range. By our own criterion the inhibitor stays where a lone molecule takes the layer's form within 100 s at 100 Pa, and then can't return to the gas within a second. A form that loses an H to a metal, or an acidic one to a bare metallic nitride's N or a metal's adsorbed O (whose hop to the metal is assumed), stays instead unless it's over 0.2 eV uphill in free energy, with that H adsorbed or gone as H₂ at 0.1 Pa, and always where we lack the H's energy. The layer is then taken to be complete, unless heat removes one of its molecules, or takes one over the top of a scission on a metal (other than a β hydrogen's), within a second, which may only thin it, and the precursor then has no rate. Nor has it where a form that wouldn't last crosses such a top, or loses one of two fragments other than H, sooner than it returns to the gas. Otherwise, where no form stays the surface is taken to be clean, though a few molecules may still break there, and where only another form does, whose layer wasn't calculated, the precursor has no rate. A layer is full by our own cut-off on what a further molecule gains, and a missing molecule's site is as it was before the inhibitor came. Further bonds, cross-links and reactions of a molecule's leftover ligands are left out, and only a few sorts of loss were searched. A form that has given off a by-product is assumed not to return, though on a hydroxylated oxide it might, by taking a neighbouring OH's proton.", "the_inhibitor's_fate": {"TiN(100)": {"r²SCAN+rVV10": ["reacts too slowly to stay", "reacts too slowly to stay", "reacts too slowly to stay"], "rev-vdW-DF2": ["reacts too slowly to stay", "doesn't stay", "doesn't stay"], "optB88-vdW": ["reacts too slowly to stay", "reacts too slowly to stay", "doesn't stay"]}, "SiO₂": {"r²SCAN+rVV10": ["stays", "is thinned by heat", "is thinned by heat"], "rev-vdW-DF2": ["stays", "is thinned by heat", "is thinned by heat"], "optB88-vdW": ["stays", "is thinned by heat", "is thinned by heat"], "HSE06-D3(BJ)": ["stays", "is thinned by heat", "is thinned by heat"], "ωB97M-V": ["stays", "is thinned by heat", "is thinned by heat"]}}, "log10_of_the_precursor's_uptake_on_TiN(100)_over_that_on_SiO₂": {"without the inhibitor": {"r²SCAN+rVV10": [2.7, 3.1, 3.3], "rev-vdW-DF2": [3.6, 3.8, 3.8], "optB88-vdW": [2.4, 2.8, 3.0], "spread": [1.2, 1.0, 0.8]}}, "at_400_C": {"the inhibitor": "By r²SCAN+rVV10, on TiN(100) the inhibitor reacts too slowly to stay, and on SiO₂ it is thinned by heat. On TiN(100) the inhibitor would react in about 10^3.9 s, so a longer dose or a slightly lower barrier would leave some of it. On SiO₂ the inhibitor's own barrier is rough, as its top is no saddle. On SiO₂ heat removes a better-held molecule of the layer in very roughly 10^-2 s (C₃H₉OSi* + H* → C₃H₁₀OSi, +2.2 eV), but that uses up the acidic H, and so only thins it. What that leaves can differ from the calculated gap.", "without the inhibitor": "By r²SCAN+rVV10, on TiN(100) the precursor binds by 6.1 eV and stays, and is assumed to be taken up at every collision, which is an upper limit, as any barrier on its way in is left out. On TiN(100) its bound state already has a bond far longer than in the gas, and so is partly reacted. On SiO₂ the precursor is taken up by reacting (O–H* + MoOCl₄ → O–MoOCl₃* + HCl), at about 10^1 s⁻¹. On SiO₂ that reaction may have an easier way than the one that is given, so the rate may be too low. Its calculated uptake is at least tenfold faster on TiN(100) by all 3 methods. It's over 1 s⁻¹ on both by all 3 methods."}}}